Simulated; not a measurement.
{"material": "Rh(111) on Al₂O₃(0001) (corundum structure)", "family": "metal films on oxides and halides", "design": {"metal": "Rh(111)", "substrate": "Al2O3(0001)"}, "interface": "Rh(111) on Al₂O₃(0001) (corundum structure)", "metal_structure": "fcc", "model": "A clean film on a clean face, at 0 K. It is strained to a common cell with at least six of its atoms to a layer, and never to a smaller one or a multiple of that, even where the two lattices match, so it usually meets the face at many different sites. The work of adhesion is the work to part them, or twice the metal's surface energy if that is less. The contact angle follows from it by the Young–Dupré equation.", "method": "r²SCAN+rVV10 with PAW at 450 eV, in the DFT code. The learned potential PET-MAD searched for the face's reconstruction and the film's placing, and DFT relaxed the lowest that it found, with the ceramic's lower half held and the film's outer layers rigid. There is no dipole correction. Each material's crystal and surface energy, and an insulator's band edges, were calculated once beforehand, and aren't among this design's timed runs.", "check_against_measurements": {"summary": "The work of adhesion was compared with published wetting, mostly read at second hand (Harding 1970, Ogino 1973, Li 1992, Gladkikh 2015, and others). Nearly all is of liquid drops, whose works were divided by 0.78, the median ratio of the liquids' measured tensions to the calculated surface energies. On 46 pairs, changes were 0.73 J/m² off, against 0.84 for predicting none, but changes of substrate alone were no better than predicting none, and Fe, Co and Ni on silica came out about 1 J/m² too low. So the least change is supported only for a change of metal. A single contact angle, fitted to all pairs, does better, at 0.60. Pairs that reacted in the laboratory were left out, though some are allowed here, such as Ti on MgO. The angle was not scored, and the height and the barrier are unchecked. Three pairs that were found later, on Y₂O₃ and BaTiO₃, were missed by 0.4 to 0.6 J/m², and leave those figures nearly as they are. Only 16 of the listed crystals were compared, so the rest are unchecked, as are films of Sb, Bi and compounds.", "properties": {"work of adhesion": {"bar": "missed, with an error in a change of 0.73 J/m² where at most 0.45 was allowed, and 73% of signs right where 80% were needed", "least_change_taken_as_resolved": "0.8 J/m²"}}, "failed": {"a work of adhesion's change between two substrates": "an error in a change of 0.68 J/m², against a bar of 0.45 and 0.60 for predicting no change"}}, "work_of_adhesion_J_per_m2": 1.35, "work_to_part_J_per_m2": 1.35, "work_to_part_before_sides_relax_J_per_m2": 1.74, "work_to_part_by_PET_MAD_J_per_m2": 0.94, "given_back_as_sides_relax_J_per_m2": {"film": 0.1, "ceramic": 0.29}, "contact_angle_degrees": 120, "metal_surface_energy_J_per_m2": 2.67, "ceramic_surface_energy_mean_of_both_faces_J_per_m2": 2.13, "first_layer_above_highest_ceramic_atom_angstrom": 2.17, "first_layer_to_nearest_ceramic_atom": {"Rh–Al": {"least_angstrom": 2.41, "mean_angstrom": 2.8, "film_atoms": 13, "film_atoms_near_the_least": 6, "near_means_within_angstrom": 0.35}, "Rh–O": {"least_angstrom": 2.48, "mean_angstrom": 2.79, "film_atoms": 13, "film_atoms_near_the_least": 7, "near_means_within_angstrom": 0.35}}, "in_the_top_angstrom_of_a_cell_of_the_bare_face": "1 Al and 3 O", "area_angstrom2": 78.2, "film_principal_strains": [-0.0159, -0.0159], "angle_as_laid_between_film_shortest_in_plane_bond_and_face_shortest_repeat_degrees": 13.9, "k_mesh": [3, 3, 1], "electron_barrier_with_HSE06_edges_eV": 5.54, "ceramic_HSE06_gap_on_its_mesh_eV": 8.16, "barrier_range_over_the_middle_atoms_eV": 0.25, "barrier_definition": "The bulk's HSE06 conduction edge, lined up on the electrostatic potential at the slab's middle atoms, less the slab's r²SCAN+rVV10 Fermi level. The range is the span of those atoms' line-ups. That span is between single sites of a thin, relaxed slab, and isn't the mean's error. In 173 test designs the innermost atoms alone moved the mean by at most about 0.25 eV.", "bulk_HSE06_and_r2SCAN_edges_seconds_on_16_CPUs": 27, "structure_relaxed_by_PET_MAD": {"cell_angstrom": [[9.504, 0.0, 0.0], [-4.752, 8.231, 0.0], [0.0, 0.0, 26.901]], "elements": ["Al", "Al", "Al", "Al", "O", "O", "O", "O", "O", "O", "O", "O", "O", "O", "O", "O", "Al", "Al", "Al", "Al", "Al", "Al", "Al", "Al", "O", "O", "O", "O", "O", "O", "O", "O", "O", "O", "O", "O", "Al", "Al", "Al", "Al", "Al", "Al", "Al", "Al", "O", "O", "O", "O", "O", "O", "O", "O", "O", "O", "O", "O", "Al", "Al", "Al", "Al", "Al", "Al", "Al", "Al", "O", "O", "O", "O", "O", "O", "O", "O", "O", "O", "O", "O", "Al", "Al", "Al", "Al", "Rh", "Rh", "Rh", "Rh", "Rh", "Rh", "Rh", "Rh", "Rh", "Rh", "Rh", "Rh", "Rh", "Rh", "Rh", "Rh", "Rh", "Rh", "Rh", "Rh", "Rh", "Rh", "Rh", "Rh", "Rh", "Rh", "Rh", "Rh", "Rh", "Rh", "Rh", "Rh", "Rh", "Rh", "Rh", "Rh", "Rh", "Rh", "Rh", "Rh", "Rh", "Rh", "Rh", "Rh", "Rh", "Rh", "Rh", "Rh", "Rh", "Rh", "Rh", "Rh"], "positions_angstrom": [[-0.002, 2.741, 5.5], [-2.378, 6.857, 5.5], [4.75, 2.741, 5.5], [2.374, 6.857, 5.5], [3.876, 1.307, 5.658], [1.5, 5.422, 5.658], [8.628, 1.307, 5.658], [6.252, 5.422, 5.658], [1.678, 2.702, 5.659], [-0.698, 6.817, 5.659], [6.43, 2.702, 5.659], [4.054, 6.817, 5.659], [1.569, 0.101, 5.658], [-0.807, 4.216, 5.658], [6.321, 0.101, 5.658], [3.945, 4.216, 5.658], [4.75, 8.229, 6.536], [7.127, 4.114, 6.536], [-0.002, 8.229, 6.536], [2.374, 4.114, 6.536], [2.375, 1.37, 6.803], [-0.002, 5.486, 6.803], [7.127, 1.37, 6.803], [4.751, 5.486, 6.803], [-1.479, 8.226, 7.804], [0.897, 4.111, 7.804], [3.273, 8.226, 7.804], [5.649, 4.111, 7.804], [-1.635, 2.836, 7.804], [-4.011, 6.952, 7.804], [3.118, 2.836, 7.804], [0.742, 6.952, 7.804], [0.735, 1.281, 7.804], [-1.641, 5.396, 7.804], [5.487, 1.281, 7.804], [3.111, 5.396, 7.804], [-0.0, 2.744, 8.661], [-2.376, 6.859, 8.661], [4.752, 2.744, 8.661], [2.376, 6.859, 8.661], [-0.003, -0.001, 9.155], [-2.374, 4.112, 9.154], [4.753, 0.005, 9.156], [2.377, 4.115, 9.156], [1.48, 2.744, 10.002], [-0.906, 6.865, 9.986], [6.216, 2.737, 9.975], [3.854, 6.843, 9.988], [-0.722, 4.027, 9.98], [-3.112, 8.14, 9.994], [4.012, 4.019, 10.011], [1.651, 8.134, 9.968], [-0.736, 1.477, 9.975], [-3.116, 5.583, 9.982], [3.996, 1.474, 9.998], [1.646, 5.583, 9.997], [2.364, 1.372, 10.986], [0.003, 5.497, 10.973], [7.127, 1.371, 10.963], [4.766, 5.483, 10.98], [-0.008, 2.756, 11.252], [-2.374, 6.856, 11.248], [4.755, 2.734, 11.263], [2.384, 6.865, 11.25], [0.852, 1.44, 12.146], [-1.5, 5.54, 12.113], [5.612, 1.4, 12.104], [3.265, 5.549, 12.181], [3.058, 0.04, 12.168], [0.718, 4.171, 12.142], [7.851, 0.047, 12.102], [5.475, 4.134, 12.146], [3.179, 2.65, 12.199], [0.802, 6.78, 12.116], [7.916, 2.658, 12.111], [5.56, 6.757, 12.132], [4.756, 8.227, 12.6], [7.144, 4.123, 12.623], [-0.006, 8.223, 12.619], [2.375, 4.13, 12.626], [12.486, 2.727, 14.733], [9.902, 2.113, 14.803], [7.343, 1.495, 14.797], [14.306, 0.873, 14.95], [10.572, 4.641, 14.818], [8.063, 4.024, 14.954], [15.001, 3.414, 14.815], [8.793, 6.536, 14.84], [6.232, 5.956, 14.813], [13.175, 5.337, 14.718], [11.764, 0.22, 14.741], [4.417, 7.827, 14.991], [11.356, 7.188, 14.85], [13.909, 2.364, 17.076], [11.373, 1.699, 16.974], [8.799, 1.088, 17.04], [15.766, 0.436, 17.035], [12.089, 4.228, 16.933], [9.553, 3.58, 17.073], [6.952, 2.963, 17.016], [10.26, 6.128, 17.02], [7.686, 5.504, 17.04], [5.123, 4.882, 16.983], [8.442, 8.035, 17.018], [5.89, 7.413, 17.047], [12.799, 6.748, 17.07], [15.379, 1.915, 19.214], [12.82, 1.282, 19.214], [10.261, 0.649, 19.214], [7.703, 0.016, 19.214], [13.551, 3.814, 19.214], [10.992, 3.181, 19.214], [8.434, 2.548, 19.214], [11.724, 5.714, 19.214], [9.165, 5.081, 19.214], [6.606, 4.448, 19.214], [9.896, 7.613, 19.214], [7.337, 6.98, 19.214], [4.778, 6.347, 19.214], [12.455, 2.759, 21.401], [9.896, 2.126, 21.401], [7.337, 1.493, 21.401], [14.282, 0.86, 21.401], [10.627, 4.659, 21.401], [8.068, 4.026, 21.401], [15.014, 3.392, 21.401], [8.799, 6.558, 21.401], [6.24, 5.925, 21.401], [13.186, 5.292, 21.401], [11.724, 0.227, 21.401], [4.413, 7.824, 21.401], [11.358, 7.191, 21.401]]}, "structure_relaxed_by_DFT": {"cell_angstrom": [[9.504, 0.0, 0.0], [-4.752, 8.231, 0.0], [0.0, 0.0, 26.901]], "elements": ["Al", "Al", "Al", "Al", "O", "O", "O", "O", "O", "O", "O", "O", "O", "O", "O", "O", "Al", "Al", "Al", "Al", "Al", "Al", "Al", "Al", "O", "O", "O", "O", "O", "O", "O", "O", "O", "O", "O", "O", "Al", "Al", "Al", "Al", "Al", "Al", "Al", "Al", "O", "O", "O", "O", "O", "O", "O", "O", "O", "O", "O", "O", "Al", "Al", "Al", "Al", "Al", "Al", "Al", "Al", "O", "O", "O", "O", "O", "O", "O", "O", "O", "O", "O", "O", "Al", "Al", "Al", "Al", "Rh", "Rh", "Rh", "Rh", "Rh", "Rh", "Rh", "Rh", "Rh", "Rh", "Rh", "Rh", "Rh", "Rh", "Rh", "Rh", "Rh", "Rh", "Rh", "Rh", "Rh", "Rh", "Rh", "Rh", "Rh", "Rh", "Rh", "Rh", "Rh", "Rh", "Rh", "Rh", "Rh", "Rh", "Rh", "Rh", "Rh", "Rh", "Rh", "Rh", "Rh", "Rh", "Rh", "Rh", "Rh", "Rh", "Rh", "Rh", "Rh", "Rh", "Rh", "Rh"], "positions_angstrom": [[-0.002, 2.741, 5.5], [-2.378, 6.857, 5.5], [4.75, 2.741, 5.5], [2.374, 6.857, 5.5], [3.876, 1.307, 5.658], [1.5, 5.422, 5.658], [8.628, 1.307, 5.658], [6.252, 5.422, 5.658], [1.678, 2.702, 5.659], [-0.698, 6.817, 5.659], [6.43, 2.702, 5.659], [4.054, 6.817, 5.659], [1.569, 0.101, 5.658], [-0.807, 4.216, 5.658], [6.321, 0.101, 5.658], [3.945, 4.216, 5.658], [4.75, 8.229, 6.536], [7.127, 4.114, 6.536], [-0.002, 8.229, 6.536], [2.374, 4.114, 6.536], [2.375, 1.37, 6.803], [-0.002, 5.486, 6.803], [7.127, 1.37, 6.803], [4.751, 5.486, 6.803], [-1.479, 8.226, 7.804], [0.897, 4.111, 7.804], [3.273, 8.226, 7.804], [5.649, 4.111, 7.804], [-1.635, 2.836, 7.804], [-4.011, 6.952, 7.804], [3.118, 2.836, 7.804], [0.742, 6.952, 7.804], [0.735, 1.281, 7.804], [-1.641, 5.396, 7.804], [5.487, 1.281, 7.804], [3.111, 5.396, 7.804], [0.0, 2.744, 8.661], [-2.376, 6.859, 8.661], [4.752, 2.744, 8.661], [2.376, 6.859, 8.661], [-0.004, -0.001, 9.131], [-2.374, 4.111, 9.129], [4.753, 0.006, 9.13], [2.378, 4.114, 9.133], [1.479, 2.746, 10.005], [-0.904, 6.872, 9.99], [6.213, 2.738, 9.97], [3.858, 6.84, 9.988], [-0.726, 4.028, 9.979], [-3.118, 8.139, 9.999], [4.008, 4.016, 10.017], [1.649, 8.13, 9.96], [-0.734, 1.476, 9.97], [-3.113, 5.578, 9.984], [3.99, 1.47, 9.998], [1.651, 5.579, 9.999], [2.357, 1.373, 10.977], [0.004, 5.499, 10.958], [7.125, 1.367, 10.943], [4.771, 5.478, 10.971], [-0.017, 2.754, 11.236], [-2.375, 6.857, 11.235], [4.756, 2.725, 11.248], [2.39, 6.868, 11.235], [0.844, 1.45, 12.149], [-1.493, 5.552, 12.107], [5.61, 1.39, 12.082], [3.279, 5.553, 12.181], [3.039, 0.042, 12.176], [0.706, 4.173, 12.132], [7.849, 0.05, 12.081], [5.471, 4.119, 12.152], [3.178, 2.644, 12.196], [0.814, 6.775, 12.11], [7.908, 2.648, 12.093], [5.57, 6.742, 12.132], [4.755, 8.22, 12.567], [7.15, 4.123, 12.586], [-0.013, 8.214, 12.581], [2.371, 4.132, 12.567], [12.478, 2.715, 14.662], [9.91, 2.107, 14.728], [7.341, 1.5, 14.696], [14.313, 0.884, 14.87], [10.568, 4.652, 14.739], [8.073, 4.012, 14.882], [14.99, 3.421, 14.734], [8.78, 6.518, 14.752], [6.214, 5.961, 14.727], [13.171, 5.335, 14.646], [11.774, 0.213, 14.654], [4.399, 7.829, 14.919], [11.349, 7.187, 14.777], [13.914, 2.359, 16.988], [11.368, 1.698, 16.905], [8.796, 1.086, 16.967], [15.76, 0.438, 16.964], [12.087, 4.231, 16.873], [9.546, 3.584, 16.992], [6.957, 2.967, 16.948], [10.259, 6.131, 16.949], [7.686, 5.506, 16.966], [5.13, 4.881, 16.914], [8.443, 8.034, 16.943], [5.888, 7.413, 16.966], [12.801, 6.754, 16.989], [15.378, 1.916, 19.123], [12.819, 1.283, 19.123], [10.26, 0.65, 19.123], [7.702, 0.016, 19.123], [13.55, 3.815, 19.123], [10.992, 3.182, 19.123], [8.433, 2.549, 19.123], [11.723, 5.715, 19.123], [9.164, 5.082, 19.123], [6.605, 4.448, 19.123], [9.895, 7.614, 19.123], [7.336, 6.981, 19.123], [4.777, 6.348, 19.123], [12.454, 2.76, 21.31], [9.895, 2.127, 21.31], [7.336, 1.494, 21.31], [14.282, 0.861, 21.31], [10.626, 4.66, 21.31], [8.067, 4.026, 21.31], [15.013, 3.393, 21.31], [8.798, 6.559, 21.31], [6.24, 5.926, 21.31], [13.185, 5.293, 21.31], [11.723, 0.228, 21.31], [4.412, 7.825, 21.31], [11.357, 7.192, 21.31]]}, "notes_on_the_results": {"warnings": ["The ceramic's top, from which the height is taken, is at its highest Al, and 0.31 Å above the bare face's. Of the atoms in its outer 1 Å, 4 of 4 Al have risen by 0.29 to 0.31 Å. The rest have kept their heights within 0.1 Å."]}, "run_times": ["search of a film's placings with PET-MAD (132 atoms): 83 s on 16 vCPUs (AMD EPYC).", "r²SCAN+rVV10 relaxation of a slab, 5 runs (52 to 132 atoms): 27 to 689 s each on 16 vCPUs (AMD EPYC, Intel Xeon).", "r²SCAN+rVV10 levels of a slab (132 atoms): 151 s on 16 vCPUs (Intel Xeon)."]}